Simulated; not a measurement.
{"property": "core-level binding energies and their shifts (XPS)", "surface": "hydroxylated monoclinic HfO₂(001), with 7.6 bridging OH per nm²", "species": "AsH3 (arsine), adsorbed whole. Its As is bonded to 1 Hf of the surface.", "structure_from": "r²SCAN+rVV10 in our DFT code relaxed it, after a search with a learned potential. It's the lowest structure found in which the adsorbate stays whole, and its reactions, which may lead lower, weren't searched for. In that functional it lies at -0.48 eV from the clean slab and the free adsorbate.", "series": ["Core levels after adsorption of the hydrides of Ge, As, Se and Br on hydroxylated monoclinic HfO₂(001), with 7.6 bridging OH per nm², changing the element", "Core levels after adsorption of the hydrides of group 15 on hydroxylated monoclinic HfO₂(001), with 7.6 bridging OH per nm², changing the element", "Core levels after adsorption of AsH3 on hydroxylated HfO₂, changing its form and face", "Core levels after adsorption of AsH3 on monoclinic HfO₂(001), changing how the surface is ended"], "slab": "The slab was cut from the bulk crystal, with 4 trilayers, of which the lowest is held. Water was split on it, at places that were sought with the learned potential PET-MAD and ranked in r²SCAN+rVV10. Its back has the same ending, which is held too. Here its cell has 19 H, 72 O, 32 Hf and As in all, on 1.06 nm², which makes 0.95 of the added species per nm².", "definition": "A binding energy is the energy that takes one electron out of that atom's core shell, with the other electrons relaxed and the nuclei held, as in the main line of an X-ray photoelectron spectrum (XPS). It counts from the clean face's vacuum level, with the substrate's own lines held where they are on the clean face, as spectra are aligned in practice. A measured spectrum counts from the sample's Fermi level, and so lies several eV lower, so it's the distances between the lines here, the substrate's included, that compare with one. A shift is this line less the other, so that a positive one is a higher binding energy. Its initial-state part is the change in the depth of the shell's Kohn–Sham level without a hole, and its final-state part is the rest, which is negative where the hole is better screened. Satellites, multiplets and vibrations are left out.", "method": "Plane-wave PAW DFT in VASP 6.6.1, in r²SCAN, HSE06 and PBEsol, all on that one structure, with a cutoff of 450 eV, real-space projectors, Gaussian smearing of 0.05 eV, the Γ point, and the Coulomb kernel cut off across the vacuum. The PAW files are H, O, Hf_sv_GW and As_GW. Each energy is the difference of two self-consistent total energies, with and without the hole (ΔSCF). The hole is spherical and has no spin, and the rest of the core is frozen. The runs have no spin. The electron leaves the slab. Our own classical correction turns the thin slab, with a hole in every cell, into a thick solid with one hole. It treats the hole as a charge in a layered dielectric (after Komsa and Pasquarello, Phys. Rev. Lett. 110, 095505, 2013), whose permittivity is the slab's own answer to a field in r²SCAN. With a hole the bands' fillings are held, with few or no empty bands, so VASP's warnings of too few bands and of their order are expected. The energy is minimised until a step gains under 3 meV, or for at most 16 steps (twice, if those still gain over 30), in PBEsol from the ground state's orbitals, and then in each other functional from the last one's. That aims at the state which grows out of the ground state, though where the hole pulls an empty level down, electrons can drift into it. Charges are Bader's, from critic2, and count the hole's own. They're only a rough guide to a shift, since a hole makes its atom's basin swell, and the border between two atoms of one element moves easily. So a species' gain of Bader electrons overstates what the hole draws from the slab, most of all where its atom is bonded to the surface. A bond here is a distance within about 0.4 Å of the sum of two covalent radii.", "scale": "The calculation gives only differences, so each functional is made to match one measured line of each element, which no shift depends on: As 3d5/2 at 41.7 eV from the Fermi level in arsenic (as given by the X-Ray Data Booklet), with HSE06 made to match r²SCAN on AsH3 gas instead; Hf 4f7/2 at 14.2 eV from the Fermi level in hafnium (as given by the X-Ray Data Booklet), with HSE06 made to match r²SCAN on HfCl4 gas instead; O 1s at 539.9 eV in H2O gas (as given by Ozaki et al., 2016). ", "known_errors": "Our lab check was on OH, water and small molecules on oxides, half of them on TiO₂. r²SCAN missed 14 measured shifts between two lines of one element in one sample by 0.30 eV on average, or 11% of their mean size (HSE06 by 0.31 eV and PBEsol by 0.29 eV), and by 1.1 at most, and had the right sign in 14 of the 14 of 0.2 eV or more. It missed 4 distances between lines of unlike elements by 0.34 eV on average, or 0.16% (HSE06 by 0.26 eV and PBEsol by 0.53 eV), and by 0.5 at most. That met our own marks. It had no case like this one, with such a species on this sort of substrate, so these values' errors may be larger. A transition metal's own line in a compound is less sure: r²SCAN missed 6 measured shifts of Ti, Cr, Fe and Co between gases by 0.45 eV on average, or 18% (HSE06 by 0.30 eV). The scale of As and Hf is set in a metallic crystal, and carries over to other materials less well. On such scales r²SCAN's binding energies of gases were off from measurements by -0.1 to +0.1 eV for Sn, -1.2 to -0.3 eV for Ti, -1.1 to -0.3 eV for Cr, +0.3 to +0.4 eV for Fe and +0.2 to +0.9 eV for Co (at most 0.3%), and no other element was tested. A distance between such a line and another element's has that error too, and shifts between like compounds should be surer. On the molecules by which we chose the PAW files, r²SCAN's shifts differed on average from those of all-electron PySCF, whose whole core relaxes, by 0.07 eV for As (3%; 3 molecules; 0.03 eV in the final-state part alone), 0.04 eV for Hf (2%; 3 molecules; 0.25 eV in the final-state part alone) and 0.03 eV for O (2%; 8 molecules; 0.05 eV in the final-state part alone). In tests on a few insulators and semiconductors, a line moved by 0.03 eV on average and 0.16 at most with the holes twice as far apart, at the same coverage (21 holes, in PBEsol); by 0.03 eV on average and 0.10 at most with a thicker slab (9 holes, in PBEsol); by 0.01 eV on average and 0.08 at most with a finer k-mesh (15 holes, in PBEsol); by 0.03 eV on average and 0.13 at most with a cutoff of 600 eV and exact projectors (9 holes, in r²SCAN). Between our thin slabs of one compound, the distance of the substrate's own lines from each other varies by up to about 0.4 eV (0.7 in SrTiO₃). No shift of a surface species from a free molecule was checked against measurements, and such a one also has the error of the face's vacuum level. The lines are for this coverage, and include the field of the species in the other cells. In three PBEsol tests outside metals, a quarter of the coverage moved a line by 0.14 to 0.37 eV, or 14 to 27% of the species' change to the vacuum level. A line also depends on its structure: bonds 0.02 Å shorter moved one molecule's Hf 4f by 0.22 eV.", "substrate": {"about": "Its own lines are of a hole on one atom near the clean slab's middle, which is only 5 Å under its outermost atoms, moved by their initial-state shifts to the mean of that element's atoms there.", "binding_energy_eV": {"Hf 4f7/2": {"r²SCAN": 21.39, "HSE06": 21.39, "PBEsol": 21.0}, "O 1s": {"r²SCAN": 535.3, "HSE06": 535.31, "PBEsol": 535.4}}, "standard_deviation_of_those_atoms'_levels_in_r²SCAN_eV": {"Hf": 0.03, "O": 0.16}, "electronic_permittivity_in_the_slab's_middle_in_r²SCAN": 4.3, "change_of_the_vacuum_level_from_the_clean_face's_in_r²SCAN_eV": -0.42}, "lines": [{"line": "As 3d5/2", "atom": "As1", "which_is": "As in AsH3, bonded to 3 H, and to Hf of the surface", "atoms_like_it_with_itself": 1, "bond_lengths_ang": {"H": [1.51, 1.51, 1.51], "surface Hf": [3.06]}, "height_over_the_clean_face's_outermost_heavy_atom_ang": 1.6, "binding_energy_eV": {"r²SCAN": 48.15, "HSE06": 48.21, "PBEsol": 48.02}, "shifts": [{"from": "free AsH3's As bonded to 3 H", "eV": {"r²SCAN": -0.8, "HSE06": -0.74, "PBEsol": -0.88}, "initial-state_part_in_r²SCAN_eV": 0.73, "final-state_part_in_r²SCAN_eV": -1.53}], "in_r²SCAN": {"bader_charge_without_and_with_the_hole_e": [0.72, 0.55], "species'_gain_of_bader_electrons_with_the_hole": 0.17, "correction_for_the_hole's_images_already_included_eV": 3.44}}, {"line": "Hf 4f7/2", "atom": "Hf2", "which_is": "surface Hf bonded to 6 O, and to As of the species", "atoms_like_it_with_itself": 1, "bond_lengths_ang": {"O": [1.98, 2.06, 2.1, 2.14, 2.18, 2.23], "species As": [3.06]}, "height_over_the_clean_face's_outermost_heavy_atom_ang": -1.1, "binding_energy_eV": {"r²SCAN": 21.35, "HSE06": 21.34, "PBEsol": 20.97}, "shifts": [{"from": "the substrate's own line", "eV": {"r²SCAN": -0.04, "HSE06": -0.05, "PBEsol": -0.03}, "initial-state_part_in_r²SCAN_eV": -0.17, "final-state_part_in_r²SCAN_eV": 0.13}], "in_r²SCAN": {"bader_charge_without_and_with_the_hole_e": [2.6, 2.72], "correction_for_the_hole's_images_already_included_eV": 3.0}}], "agreement_of_the_functionals": {"shifts_whose_sign_they_agree_on": 1, "shifts_whose_sign_they_disagree_on": 0, "other_shifts_within_0.1_eV_of_zero_in_one_or_more": 1, "their_mean_span": "0.08 eV, or 18% of the shifts' mean size"}, "clean_face's_top_atoms'_binding_energies_in_r²SCAN_eV": ["Hf bonded to 6 O, 1.2 Å deep: 21.38", "Hf bonded to 7 O, 1.5 Å deep: 21.54"], "structure": {"about": "In Å, with z along the outward normal. The atoms with lines are numbered, and the rest of the species and the slab's nearest atoms follow.", "cell_ang": [[10.179, 0.0, 0.0], [0.0, 10.368, 0.0], [0.0, 0.0, 24.0]], "atoms": ["As1 0.00 0.00 0.00", "Hf2 -0.96 -1.10 -2.69", "H -1.12 0.28 0.97", "H 0.94 -0.61 1.02", "H 0.61 1.38 0.06", "O -2.48 -0.13 -1.87", "O 0.30 0.41 -3.30", "O -1.50 -2.57 -4.08", "O -1.78 -2.70 -1.52", "O 0.89 -2.18 -2.30", "O -1.98 -0.06 -4.37", "H 1.49 -1.58 -1.81", "H -1.21 -3.37 -1.11", "H -3.60 -1.46 -1.88", "O 0.91 3.08 -2.27", "H -2.03 2.54 -0.72", "O -1.72 2.43 -1.62", "H 1.53 3.71 -1.85", "O 2.77 -0.07 -1.83", "Hf -3.04 1.40 -3.03", "O 3.32 2.48 -1.56", "Hf -3.01 -3.77 -3.00", "Hf -0.41 1.04 -5.29", "Hf 2.07 1.40 -3.02", "O -4.23 -2.14 -2.24", "Hf -2.63 -1.59 -5.72", "H 3.87 1.82 -1.13"]}, "run_times": ["the ground state of a slab in VASP, in PBEsol and then r²SCAN and then HSE06, with its answer to a field (124 atoms): 1,565 s on 16 vCPUs (Intel Xeon).", "a core hole of a slab in VASP, in PBEsol and then r²SCAN and then HSE06, 2 runs (124 atoms): 914 to 1,055 s each on 16 vCPUs (AMD EPYC, Intel Xeon)."]}